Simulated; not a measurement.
{"formula": "ScFePd6", "space_group": "P4/mmm", "property": "orbital make-up of the electronic states", "method": {"name": "r²SCAN, with Löwdin's projections of the states", "program": "our DFT code", "known_error": "In our tests on 61 crystals, our DFT code and VASP agreed within 0.05 eV on a centre and 1 point on a share nine times in ten, but another choice of orbitals often changes a share by 10 to 60% of itself, and typically moves a centre by 0.1 eV, or by 0.3 for an early metal's d and 0.7 for a metal's p."}, "notes": ["Our DFT code projects the states on free atoms' orbitals, made orthogonal by Löwdin's method, and our own script averages over energy, so counts and shares are approximate.", "A shell's centre is the mean energy of the middle 80% of its filled states, over all its element's atoms, and its marks are the means around their 10% and 90% points. Its count includes its share of the bonds, so a formally empty shell has one too.", "Energies are from the Fermi level, and states are counted down to −12 eV, or −17 for Sc 3d. A shell may have gaps between its marks, so its centre is a mean and needn't be a level. Weight in a distant band can pull a mark far out, and the centre too.", "Densities of states are of both spins, and are converged to about 5%, except beside narrow peaks and in dips. Those at the Fermi level are averaged over about 0.1 eV, so beside a steep edge they take in its tail.", "The rest of the states lies in shells that aren't named, such as most elements' outer s, or in no orbital, as between the atoms. Most metals' empty p shells aren't projected on, so their neighbours' counts and shares take in part of that weight.", "The d shell of Sc is wide enough to take in part of the neighbours' states, so its weight in the filled states and at the Fermi level can be too high.", "The remaining notes are on the crystal's structure and ground state.", "r²SCAN puts the magnetic metals Cr, Fe and Co too low in energy beside many of their compounds, so one that has been made can seem unstable, most of all where that element is among its competing phases.", "r²SCAN can give a metal moments that are too large, or that the real one lacks, and can choose the wrong order."], "structure": {"cell": {"a": 3.918, "c": 7.84}, "sites": [["Sc", "1a", 0, 0, 0], ["Fe", "1b", 0, 0, 0.5], ["Pd", "1c", 0.5, 0.5, 0], ["Pd", "1d", 0.5, 0.5, 0.5], ["Pd", "4i", 0, 0.5, 0.2589]], "relaxed_in": "r²SCAN", "starting_structure": "a calculated one from the Alexandria database"}, "values": {"filled_shells": {"Sc 3d": {"electrons_per_atom": 1.7, "centre_eV": -2.61, "lower_mark_eV": -4.6, "upper_mark_eV": -0.5}, "Fe 3d": {"electrons_per_atom": 6.3, "centre_eV": -4.05, "lower_mark_eV": -5.4, "upper_mark_eV": -1.2}, "Pd 4d": {"electrons_per_atom": 9.3, "centre_eV": -2.81, "lower_mark_eV": -4.7, "upper_mark_eV": -0.9}}, "states_at_the_fermi_level_per_eV_per_atom": 0.58, "mean_states_per_eV_per_atom_in_ranges_from_the_fermi_level": {"−1.5 to 0 eV": 1.1, "−0.3 to 0 eV": 0.86, "0 to 0.3 eV": 0.4, "0 to 1.5 eV": 0.54}, "shares_at_the_fermi_level_percent": {"Pd 4d": 65, "Sc 3d": 8, "Fe 3d": 7, "the rest": 20}, "states_at_the_fermi_level_per_eV_per_atom_of_its_element": {"Sc 3d": 0.36, "Fe 3d": 0.32, "Pd 4d": 0.51}}, "ground_state": {"method": "r²SCAN", "program": "our DFT code", "energy_above_hull_meV_per_atom": 13, "magnetic_order": "ferromagnetic"}, "notes_on_the_results": {"notes": ["Within 1.5 eV of the Fermi level the density of states, per eV and atom and averaged over about 0.1 eV, is highest (1.87) at the lower end of that range. Within 1.5 eV of the Fermi level it is lowest (0.24) at the upper end of that range."]}, "run_times": {"this_property": ["Our DFT code, r²SCAN single point with density of states (8 atoms, 405 k-points, 2,601-point k-mesh for the density of states, spin-polarised): 19 s on 16 vCPUs (AMD EPYC)."]}}